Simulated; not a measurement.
{"formula": "Sn2S3", "space_group": "Pnma", "property": "relaxed structure and ground state", "method": {"name": "HSEsol", "program": "dft", "in_general": "The crystal is relaxed with density functional theory in a plane-wave PAW code, using HSEsol, a hybrid of PBEsol with a quarter of exact exchange at short range, with spin. DFT starts from a learned potential's guess (PET-MAD or PET-OMat) where that lies near the starting structure, and from the starting structure too where the guess goes far. A few collinear magnetic orders are tried wherever a moment survives, and the relaxation keeps the starting symmetry unless such an order lowers it. All this is at 0 K, for perfectly ordered crystals, without zero-point energy, spin–orbit coupling, a Hubbard U or long-range dispersion forces. Here r²SCAN relaxes each crystal first and searches its magnetic orders. HSEsol then relaxes it again on a coarser k-mesh, and its energy is corrected to the usual mesh by the change that r²SCAN shows between the two. In HSE06, where we tested it, that leaves an error of about 2 meV per atom in an insulator, and up to 20 in a metal. Where both functionals give a crystal no moments and a gap of over 0.15 eV, and r²SCAN shows that the coarser mesh displaces its structure, that is corrected in the same way.", "caveats": ["HSEsol keeps HSE06's screening length, which HSE06's authors chose partly by its agreement with 13 solids' measured band gaps, and this crystal may have been among them."]}, "values": {"volume_Å3_per_atom": 23.27, "density_g_per_cm3": 4.76, "formation_energy_eV_per_atom": -0.46, "band_gap_eV": 1.21, "least_direct_gap_eV": 1.27, "magnetic_order": "none"}, "structure": {"cell": {"a": 8.894, "b": 3.733, "c": 14.02}, "sites": [["Sn", "4c", 0.0202, 0.25, 0.1671], ["Sn", "4c", 0.1631, 0.25, 0.5509], ["S", "4c", 0.019, 0.25, 0.3941], ["S", "4c", 0.1624, 0.25, 0.9961], ["S", "4c", 0.2852, 0.25, 0.7103]], "relaxed_in": "HSEsol", "starting_structure": "a measured one from the Crystallography Open Database", "before_relaxation": {"space_group": "Pnma", "cell": {"a": 8.878, "b": 3.751, "c": 14.02}, "sites": [["Sn", "4c", 0.0149, 0.25, 0.1694], ["Sn", "4c", 0.1649, 0.25, 0.552], ["S", "4c", 0.0195, 0.25, 0.3936], ["S", "4c", 0.1612, 0.25, 0.9952], ["S", "4c", 0.2863, 0.25, 0.7125]]}}, "measured": ["Measured at an unlisted temperature: a = 8.878 Å, b = 3.751 Å and c = 14.020 Å (Kniep et al., Acta Crystallographica B, 1982; COD 9011236). The relaxed volume is 0.3% smaller. In the measured cell, the relaxed fractional coordinates put every atom within 0.06 Å of its measured place."], "notes_on_the_results": {"notes": ["Relaxed Sn₂S₃: space group Pnma, 20 atoms in the primitive cell, 23.27 Å³ per atom, 4.76 g/cm³", "Neighbours: Sn1 has 4 S (2 at 2.62, 1 at 2.71 and 1 at 3.18 Å) [SnS₄, all to one side, with angles of 77, 84, 91 and 152°; 2 more S at 3.37 Å]. Sn2 has 6 S at 2.48 to 2.59 Å [SnS₆ octahedron, angles 87 to 94°]. S1 has 4 Sn (1 at 2.54, 2 at 2.59 and 1 at 3.18 Å). S2 has 3 Sn (2 at 2.55 and 1 at 2.71 Å). S3 has 3 Sn (1 at 2.48 and 2 at 2.62 Å). The shortest Sn–Sn distance is 3.73 Å.", "The strongest bonds, judged by their lengths, form chains, and the shortest contact between those is Sn–S at 3.18 Å.", "Formation energy: −0.460 eV per atom, from grey Sn (space group Fd-3m) and orthorhombic S₈ (space group Fddd).", "Magnetism: no moments.", "r²SCAN had relaxed the crystal to 24.89 Å³ per atom.", "Band gap (HSEsol): 1.21 eV, indirect, from a point near k = (0.13, 0, 0.12) to a point near k = (0.25, 0, 0.5). At their nearest, the two edges' k-points lie 0.19 Å⁻¹ apart. The least direct gap is 1.27 eV, at a point near k = (0.04, 0, 0.42). On this structure r²SCAN's gap is 0.88 eV, from a point near k = (0.13, 0, 0.12) to the zone-boundary point k = (0.5, 0, 0.5), and its least direct gap is 0.95 eV. Here k is in the reciprocal axes of the conventional cell."]}, "run_times": {"this_calculation": ["r²SCAN single point, 2 runs (20 atoms): 11 s (12 k-points) and 13 s (20 k-points, spin-polarised) on 4 vCPUs.", "r²SCAN single point (20 atoms, 128 k-points): 13 s on 16 vCPUs (Intel Xeon).", "r²SCAN relaxation, 2 runs (20 atoms): 8 s (20 k-points, 8 steps) and 10 s (84 k-points, 2 steps) on 16 vCPUs.", "HSEsol relaxation (20 atoms, 12 k-points, 8 steps): 7.6 min on 16 vCPUs (AMD EPYC).", "r²SCAN single point with band energies, 3 runs (20 atoms, 60 k-points): from 6 s (bands at 18 k-points) to 26 s (bands at 74 k-points) on 16 vCPUs, summing to 48 s.", "r²SCAN single point with band energies (20 atoms, 60 k-points, bands at 5 k-points): 23 s on 4 vCPUs (Intel Xeon).", "HSEsol single point with band energies (20 atoms, 32 k-points, bands at 4 k-points): 69 s on 32 vCPUs (AMD EPYC).", "Together these used 3.0 vCPU-hours."]}}